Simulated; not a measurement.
{"property": "segregation of a dopant, solute or vacancy to a planar fault", "host": "Rh", "host_structure": "fcc", "fault": "intrinsic stacking fault on (1 1 1)", "guest": "Se on a site of Rh", "series": ["Guests on sites of Rh at the intrinsic stacking fault on (1 1 1) in fcc Rh"], "definition": "A segregation energy is that of the cell with the guest at a site, less that with it at the reference, 12.1 Å from the fault's middle. A negative one means that the fault binds the guest.", "method": "r²SCAN, with plane waves and PAW, in a fixed periodic cell of 132 sites, in which the faults lie 24 Å apart and the guest 9.3 Å from its images. The learned potential PET-MAD, which knows no charge, relaxed 15 starts, with the guest or its neighbours pushed off each site. r²SCAN relaxed every atom, from each ideal site, keeping each start's symmetry. The plane waves faded out smoothly about a cutoff of 450 eV, with Gaussian smearing of 0.2 eV, and energies are taken to zero width. It was relaxed on 4×4×1 k-points, and its energy is on 7×7×2. The DFT code's search for lower electronic states ran on each final structure, on the coarser mesh, and included magnetic ones. PBEsol and RPBE repeated the main sites as single points on r²SCAN's structures, at 360 and 360 eV. The structures were scaled by 0.995 for PBEsol and 1.014 for RPBE, which brings the pure host to that functional's own volume. There is no spin–orbit coupling, and no vibration or temperature. Neighbours are listed out to 3.28 Å, or to 1.22 times the nearest one's distance if that is more.", "known_errors": "No segregation energy has been checked directly. The changes that they imply in an intrinsic fault's energy missed their check against four measured alloys of Cu and Ag, with 5 to 10% of solute: all fell, as measured, but the median error was 75% (8 mJ/m²), and the three of Cu fell too far. Wider or longer cells, or denser k-meshes, moved the energies of ten substitutional solutes in nonmagnetic elemental metals by 0.005 eV (5%) on average, and at most by 0.02. Larger cells weren't tried in compounds. A search with three times the starts and no symmetry changed one of 13 cases drawn at random, none of them an interstitial, by over 0.01 eV. That was Ni in TiN, by 0.06, which can leave its site in several directions. A metal's expansion is an estimate, corrected by the finer mesh's stress and a guessed stiffness, and can differ by 0.05 Å from its relaxed structure's.", "segregation_energy_on_the_site_nearest_the_fault's_middle_eV": {"r2SCAN": -0.141, "PBEsol": -0.149, "RPBE": -0.135}, "agreement": "The methods agree on the sign. They span 0.014, or 10% of their mean size.", "sites": [{"height_ang": -1.11, "segregation_energy_eV": {"r2SCAN": -0.141, "PBEsol": -0.149, "RPBE": -0.135}, "r2SCAN": {"without_the_guest": {"stacking": "hexagonal", "neighbours_ang": "9 Rh at 2.687, 3 Rh at 2.702", "bader_charge_e": -0.01}, "neighbours_ang": "3 Rh at 2.674, 6 Rh at 2.714, 3 Rh at 2.745", "move_off_the_site_ang": 0.05, "bader_charge_e": -0.11, "segregation_on_the_coarser_mesh_eV": -0.176}}, {"height_ang": -3.3, "segregation_energy_eV": {"r2SCAN": -0.029, "PBEsol": -0.036, "RPBE": -0.029}, "r2SCAN": {"without_the_guest": {"stacking": "cubic", "neighbours_ang": "6 Rh at 2.684, 6 Rh at 2.688", "bader_charge_e": 0.01}, "neighbours_ang": "3 Rh at 2.691, 6 Rh at 2.707, 3 Rh at 2.726", "move_off_the_site_ang": 0.02, "bader_charge_e": -0.1, "segregation_on_the_coarser_mesh_eV": -0.032}}, {"height_ang": -5.49, "segregation_energy_eV": {"r2SCAN": 0.01}, "r2SCAN": {"without_the_guest": {"stacking": "cubic", "neighbours_ang": "3 Rh at 2.683, 9 Rh at 2.688", "bader_charge_e": 0.0}, "neighbours_ang": "3 Rh at 2.670, 6 Rh at 2.708, 3 Rh at 2.763", "move_off_the_site_ang": 0.05, "bader_charge_e": -0.12, "segregation_on_the_coarser_mesh_eV": 0.052}}, {"height_ang": -9.88, "segregation_energy_eV": {"r2SCAN": -0.011}, "r2SCAN": {"without_the_guest": {"stacking": "cubic", "neighbours_ang": "12 Rh at 2.688", "bader_charge_e": 0.0}, "neighbours_ang": "6 Rh at 2.706, 3 Rh at 2.711, 3 Rh at 2.722", "move_off_the_site_ang": 0.01, "bader_charge_e": -0.12, "segregation_on_the_coarser_mesh_eV": 0.018}}, {"height_ang": 12.07, "role": "the reference", "stands_at_eV": 0.0, "r2SCAN": {"without_the_guest": {"stacking": "cubic", "neighbours_ang": "12 Rh at 2.688", "bader_charge_e": 0.0}, "neighbours_ang": "6 Rh at 2.706, 6 Rh at 2.716", "move_off_the_site_ang": 0.0, "bader_charge_e": -0.11}}], "change_in_the_fault's_energy_for_each_percent_of_those_sites_mJ_per_m2": {"about": "It's an estimate for dilute guests spread at random, with no segregation. One part sums the energies on the 6 atomic planes of Rh nearest the fault, and is uncertain by about 1.7, from the reference alone. The other is from the fault's own stress, as each per cent changes the lattice by +0.064%, taken as alike along all axes.", "r2SCAN": -9.2, "its_parts": {"from_the_sites": -8.2, "from_the_lattice": -1.0}}, "relaxation_volume_at_the_reference_from_the_cell's_pressure_r2SCAN_ang3": 2.6, "clean_fault_r2SCAN": {"energy_mJ_per_m2": 248, "expansion_along_the_normal_ang": 0.0, "volume_for_each_site_ang3": 13.73}, "perfect_crystal_r2SCAN": {"space_group": "Fm-3m (225)", "unstrained_cell_to_which_the_indices_refer": {"a_ang": 3.801, "b_ang": 3.801, "c_ang": 3.801, "alpha": 90.0, "beta": 90.0, "gamma": 90.0}, "bulk_modulus_at_fixed_shape_and_sites_GPa": 281}, "structures_r2SCAN": {"about": "The atoms are those nearest the guest, in Å from it, with z along the fault's normal.", "cell_ang": [[8.063, -4.655, 0.0], [0.0, 9.311, 0.0], [0.0, 0.0, 24.144]], "at_a_height_of_-1.11_ang": ["Se 0.000 0.000 0.000", "Rh 1.361 0.786 2.163", "Rh 0.000 -1.572 2.163", "Rh -1.361 0.786 2.163", "Rh 1.350 2.354 -0.056", "Rh 2.714 -0.008 -0.056", "Rh -1.364 -2.346 -0.056", "Rh 1.364 -2.346 -0.056", "Rh -2.714 -0.008 -0.056", "Rh -1.350 2.354 -0.056", "Rh 1.353 0.781 -2.257", "Rh 0.000 -1.563 -2.257", "Rh -1.353 0.781 -2.257", "Rh -2.686 -1.551 2.163", "Rh 2.686 -1.551 2.163", "Rh 0.000 3.102 2.163", "Rh -2.684 -1.550 -2.247", "Rh 2.684 -1.550 -2.247", "Rh 0.000 3.099 -2.247", "Rh 0.000 0.000 4.353", "Rh 1.343 -3.882 2.166", "Rh -2.690 3.104 2.166", "Rh 4.025 2.324 -0.051", "Rh 0.000 -4.648 -0.051", "Rh -4.025 2.324 -0.051", "Rh 1.342 -3.884 -2.249", "Rh -2.693 3.104 -2.249", "Rh -1.343 -0.776 -4.439", "Rh 0.000 1.551 -4.439", "Rh 1.343 -0.776 -4.439"], "at_the_reference": ["Se 0.000 0.000 0.000", "Rh 1.353 2.344 0.000", "Rh 2.706 0.000 0.000", "Rh -1.353 -2.344 0.000", "Rh 1.353 -2.344 0.000", "Rh -2.706 0.000 0.000", "Rh -1.353 2.344 0.000", "Rh 1.354 0.782 -2.221", "Rh -1.354 -0.782 2.221", "Rh 1.354 -0.782 2.221", "Rh 0.000 -1.564 -2.221", "Rh 0.000 1.564 2.221", "Rh -1.354 0.782 -2.221", "Rh 2.684 1.550 2.196", "Rh -2.684 -1.550 -2.196", "Rh 0.000 -3.100 2.196", "Rh 2.684 -1.550 -2.196", "Rh -2.684 1.550 2.196", "Rh 0.000 3.100 -2.196", "Rh 4.032 2.328 0.000", "Rh 0.000 4.655 0.000", "Rh 4.032 -2.328 0.000", "Rh 2.694 -3.105 2.198", "Rh 1.342 -3.885 -2.198", "Rh -1.342 3.885 2.198", "Rh -2.694 3.105 -2.198", "Rh 1.343 0.776 4.400", "Rh -1.343 -0.776 -4.400", "Rh 0.000 -1.551 4.400", "Rh 1.343 -0.776 -4.400"]}, "run_times": ["r²SCAN relaxation of the perfect crystal, in the DFT code (1 atoms): 13 s on 8 vCPUs (AMD EPYC).", "r²SCAN relaxation of a fault, with single points of it and of the perfect crystal, in the DFT code (11 atoms): 267 s on 16 vCPUs (AMD EPYC).", "a search of a guest's sites and forms on the learned potential PET-MAD (132 atoms): 71 s on 16 vCPUs (AMD EPYC).", "r²SCAN runs of the wide cell without a guest, in the DFT code, 2 runs (132 atoms): 80 to 260 s each on 16 vCPUs (AMD EPYC).", "r²SCAN relaxation and single point of a guest at one site, in the DFT code, 5 runs (132 atoms): 1,320 to 2,677 s each on 16 vCPUs (AMD EPYC, Intel Xeon).", "PBEsol search for the perfect crystal's volume, in the DFT code (1 atoms): 7 s on 8 vCPUs (AMD EPYC).", "PBEsol single points on r²SCAN's structures, in the DFT code, 3 runs (132 atoms): 516 to 844 s each on 16 vCPUs (AMD EPYC).", "RPBE search for the perfect crystal's volume, in the DFT code (1 atoms): 8 s on 8 vCPUs (AMD EPYC).", "RPBE single points on r²SCAN's structures, in the DFT code, 3 runs (132 atoms): 480 to 1,051 s each on 16 vCPUs (AMD EPYC)."]}